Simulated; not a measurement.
{"formula": "Ta2NbC2", "space_group": "C2/c", "property": "orbital make-up of the electronic states", "method": {"name": "r²SCAN, with Löwdin's projections of the states", "program": "our DFT code", "known_error": "In our tests on 61 crystals, our DFT code and VASP agreed within 0.05 eV on a centre and 1 point on a share nine times in ten, but another choice of orbitals often changes a share by 10 to 60% of itself, and typically moves a centre by 0.1 eV, or by 0.3 for an early metal's d and 0.7 for a metal's p."}, "notes": ["Our DFT code projects the states on free atoms' orbitals, made orthogonal by Löwdin's method, and our own script averages over energy, so counts and shares are approximate.", "A shell's centre is the mean energy of the middle 80% of its filled states, over all its element's atoms, and its marks are the means around their 10% and 90% points. Its count includes its share of the bonds, so a formally empty shell has one too.", "Energies are from the Fermi level, and states are counted down to −17 eV. A shell may have gaps between its marks, so its centre is a mean and needn't be a level. Weight in a distant band can pull a mark far out, and the centre too.", "Densities of states are of both spins, and are converged to about 5%, except beside narrow peaks and in dips. Those at the Fermi level are averaged over about 0.1 eV, so beside a steep edge they take in its tail.", "The rest of the states lies in shells that aren't named, such as most elements' outer s, or in no orbital, as between the atoms. Most metals' empty p shells aren't projected on, so their neighbours' counts and shares take in part of that weight.", "These states are calculated without spin–orbit coupling, which would split Ta 5d."], "values": {"filled_shells": {"Ta 5d": {"electrons_per_atom": 3.8, "centre_eV": -3.39, "lower_mark_eV": null, "upper_mark_eV": -0.6}, "Nb 4d": {"electrons_per_atom": 4.1, "centre_eV": -3.31, "lower_mark_eV": null, "upper_mark_eV": -0.5}, "C 2p": {"electrons_per_atom": 3.3, "centre_eV": -4.65, "lower_mark_eV": -6.5, "upper_mark_eV": -2.6}}, "states_at_the_fermi_level_per_eV_per_atom": 0.33, "mean_states_per_eV_per_atom_in_ranges_from_the_fermi_level": {"−1.5 to 0 eV": 0.44, "−0.3 to 0 eV": 0.4, "0 to 0.3 eV": 0.31, "0 to 1.5 eV": 0.33}, "shares_at_the_fermi_level_percent": {"Ta 5d": 55, "Nb 4d": 31, "C 2p": 10, "the rest": 5}, "states_at_the_fermi_level_per_eV_per_atom_of_its_element": {"Ta 5d": 0.46, "Nb 4d": 0.51, "C 2p": 0.083}}, "structure": {"cell": {"a": 5.452, "b": 9.318, "c": 5.45, "beta": 110.62}, "sites": [["Ta", "4e", 0, 0.0746, 0.25], ["Ta", "4e", 0, 0.7489, 0.25], ["Nb", "4e", 0, 0.4236, 0.25], ["C", "8f", 0.2472, 0.0827, 1.0001]], "relaxed_in": "r²SCAN", "starting_structure": "a calculated one from the Alexandria database"}, "ground_state": {"method": "r²SCAN", "program": "our DFT code", "energy_above_hull_meV_per_atom": 52, "magnetic_order": "none"}, "notes_on_the_results": {"notes": ["Part of Ta 5d lies far down, among the s bands, which pull its lower mark down to −8.8 eV, so that isn't given as a value.", "Part of Nb 4d lies far down, among the s bands, which pull its lower mark down to −8.4 eV, so that isn't given as a value.", "Within 1.5 eV of the Fermi level the density of states, per eV and atom and averaged over about 0.1 eV, is highest (0.61) at −0.65 eV. It stays above half of that from −2.93 to +0.23 eV. Within 1.5 eV of the Fermi level it is lowest (0.29) at +0.35 eV."]}, "run_times": {"this_property": ["Our DFT code, r²SCAN single point with density of states (10 atoms, 448 k-points, 2,925-point k-mesh for the density of states): 31 s on 16 vCPUs (AMD EPYC)."]}}